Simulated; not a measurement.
{"formula": "Mg4IrPdGe2", "space_group": "P-6m2", "property": "optical response and colour of a metal", "method": {"name": "r²SCAN", "program": "dft", "known_error": "In our tests on 21 metals, its reflectance near 633 nm missed the measured one by 4 percentage points in the median, but by 19 to 28 in copper, TiN and AuAl₂, and in an earlier test by 38 in VN."}, "notes": ["The spectrum is that of independent particles, without local fields or spin–orbit coupling. The free electrons' damping isn't calculated, but taken as 0.1 eV. The transitions between bands are smeared by 0.1 eV, and their lifetimes, which would smooth peaks and dips, are left out.", "A reflectance is a flat surface's at normal incidence, and the colour is that of its mirror reflection in daylight. They and ε are means over polarisations. The film is free-standing and has that mean ε, and the sunlight is AM1.5G. The sphere is far smaller than the wavelength, and a value for a range is a mean over photon energy.", "The lowest plasmon is taken as the first energy at which ε₁ rises through zero with an ε₂ under 2, or under 5 if that zero is sharp. The strongest peak of energy loss can lie far higher. Over 8 eV ε₁ often grazes zero, so the plasmon can be many eV wide, and another zero could have counted. Its energy hasn't been tested against measurement."], "structure": {"cell": {"a": 4.328, "c": 8.626}, "sites": [["Mg", "2g", 0, 0, 0.3297], ["Mg", "2h", "1/3", "2/3", 0.1615], ["Ir", "1a", 0, 0, 0], ["Pd", "1d", "1/3", "2/3", 0.5], ["Ge", "1e", "2/3", "1/3", 0], ["Ge", "1f", "2/3", "1/3", 0.5]], "relaxed_in": "r²SCAN", "starting_structure": "a calculated one from the Open Quantum Materials Database"}, "values": {"unscreened_plasma_energy_of_free_electrons_eV": 4.63, "least_unscreened_plasma_energy_over_polarisations_eV": 0.66, "polarisation_of_plasmon_and_onset": "across c", "lowest_plasmon_eV": 15.11, "interband_onset_eV": null, "reflectance_percent": {"450 nm": 47, "550 nm": 50, "633 nm": 54, "650 nm": 53}, "permittivity_at_633_nm": {"ε1": 2.5, "ε2": 21}, "interband_ε2": {"0.5 eV": 21, "0.75 eV": 20, "1 eV": 17, "1.25 eV": 14, "1.5 eV": 13, "2 eV": 20, "3 eV": 12, "5 eV": 7.4}, "colour_CIELAB": {"L*": 77, "a*": 1, "b*": 4, "C*": 4}, "sunlight_absorbed_by_an_opaque_piece_percent": 46, "daylight_through_a_10_nm_film_percent": 30, "width_of_hyperbolic_range_eV": 0.41, "absorption_of_a_small_sphere_in_water_um2_per_um3": {"400 to 700 nm": 16, "700 to 1350 nm": 5.4}, "mean_interband_ε2_from_800_to_2500_nm": 16}, "ground_state": {"method": "r²SCAN", "program": "dft", "energy_above_hull_meV_per_atom": 22, "magnetic_order": "none"}, "notes_on_the_results": {"notes": ["The free electrons' plasma energy is 4.63 eV (5.7 across c and 0.7 along c). The plasmon is given for light polarised across c, where the crystal conducts best. That polarisation's ε₁ first rises through zero at 1.58 eV, but with an ε₂ of 16 that is too damped to count as a plasmon. The lowest zero that is sharp, or has little loss, is the plasmon at 15.11 eV.", "Up to 8 eV, the mean ε₂ of the transitions between bands has local peaks of 21 at 0.8 eV, 21 at 1.9 eV and 12 at 3.6 eV. For light polarised across c, the ε₂ of the transitions between bands is already over 1 at 0.3 eV, the lowest energy that is looked at, so no onset is given. A clear window, in which it stays under 1 just above the plasmon, is looked for only where the plasmon lies under 5 eV.", "At 633 nm, by axis, ε is −2.1 + 23i across c and 12 + 17i along c. Depending on the polarisation, it reflects 58% across c and 45% along c, a contrast of 12 points by the unrounded values.", "The absorption of a small sphere of it in water has no strong, clear peak between 0.5 and 5 eV, but rises to 60 μm² per μm³ by 5 eV. The sphere's plasmon needs ε₁ near −3.5 and a small ε₂.", "From 0.3 eV, the lowest energy that is looked at, to 0.71 eV the crystal is hyperbolic: ε₁ is negative for one polarisation and positive for another, and in both larger in size than ε₂. The loss matters least at 0.30 eV, where ε is −269 + 117i across c and 16 + 3.6i along c. Its upper end is set by the negative ε₁, and just beyond it ε is −33 + 34i across c."]}, "run_times": {"this_property": ["r²SCAN single point with independent-particle optics (8 atoms, 500 k-points, 105 bands, k·p interpolation between the k-points): 78 s on 4 vCPUs (AMD EPYC)."]}}